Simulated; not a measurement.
{"formula": "ZnSiAs2", "space_group": "I-42d", "property": "vacancy", "of": {"defect": "Zn vacancy", "charge": 0}, "method": {"name": "r²SCAN supercell, relaxed in a fixed cell", "program": "dft", "known_error": "In 25 pure metals the vacancy's energy was 0.3 eV from the measured one on average and up to 1.1 eV off, and five vacancies other than O's in compounds with a gap were 0.2 to 1.1 eV too low; no alloy or metallic compound was checked, and of magnetic compounds only two oxides, whose O vacancies were 0.3 and 0.9 eV too high."}, "notes": ["It is in a supercell of 64 atoms that repeats every 11.2 Å.", "In the compound the chemical potential of Zn is at most its element's, and wherever it is lower, the vacancy costs less by as much.", "This functional tends to spread holes that may really be localised, with a distortion and a deep level, and no starting structure was made to localise a single one.", "Only the neutral defect was calculated, though in a crystal with a gap a charged one may cost less.", "The remaining notes are on the crystal's structure and ground state.", "The gap in r²SCAN is typically 20 to 30% too narrow, by our tests."], "caution": "Some of these results are doubtful; see the notes after them.", "values": {"formation_energy_with_its_atom_put_in_its_element_eV": 2.53, "the_same_with_no_atom_moved_eV": 2.95, "element_as": "hcp Zn (space group P6_3/mmc)", "change_of_net_moment_muB": 0.0}, "structure": {"cell": {"a": 5.606, "c": 10.926}, "sites": [["Zn", "4a", 0, 0, 0], ["Si", "4b", 0, 0, 0.5], ["As", "8d", 0.2628, 0.25, 0.125]], "relaxed_in": "r²SCAN", "starting_structure": "a calculated one from the Materials Project"}, "ground_state": {"method": "r²SCAN", "program": "dft", "energy_above_hull_meV_per_atom": 0, "magnetic_order": "none"}, "notes_on_the_results": {"notes": ["Relaxing moves the nearest atoms: 4 As by 0.21 Å inwards.", "The crystal's gap in r²SCAN is 1.43 eV, and the vacancy leaves 2.0 holes in the valence band or near it. Electrons or holes crowd the band of so small a cell, and an estimate of that, 0.16 eV, has been taken off the energy. Even so, the vacancy's energy can lie 0.5 eV from a lone one's.", "A learned potential (PET-OMat) gave DFT its first guess, and found no other low minimum by pushing the atoms around this vacancy. Two further starting structures for DFT had a new bond between two of the vacancy's anions. Those gave no clearly lower form."]}, "run_times": {"this_property": ["The learned potential PET-OMat, relaxations of a supercell with a vacancy (63 atoms, 1 defect position): 29 s on 16 vCPUs (AMD EPYC).", "r²SCAN relaxation in a fixed cell, 4 runs (9 k-points): from 27 s (63 atoms, 4 steps) to 76 s (63 atoms, 7 steps) on 16 vCPUs (AMD EPYC), summing to 3.5 min.", "r²SCAN single point, 7 runs (63 atoms): from 24 s (16 k-points) to 1.8 min (9 k-points, spin-polarised) on 16 vCPUs (AMD EPYC), summing to 8.2 min.", "r²SCAN single point, 3 runs: from 6 s (8 atoms, 72 k-points) to 1.7 min (63 atoms, 9 k-points) on 4 vCPUs (Intel Xeon), summing to 2.0 min.", "Together these used 3.4 vCPU-hours.", "Its runs, timed or not, include those on the perfect crystal, but not any shared ones behind its element's energy."]}}